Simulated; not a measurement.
{"material": "amorphous Si₉₀H₁₀ at 2.382 g/cm³", "family": "covalent amorphous films", "design": {"base": "Si", "second": "H", "second_percent": 10, "third": null, "third_percent": 0, "fourth": null, "fourth_percent": 0, "packing": 104}, "nominal_atomic_percent": {"H": 10.0, "Si": 90.0}, "method": "One cell of this glass, which learned potentials quenched from the melt and DFT then relaxed. One cell's values scatter about the glass's. Springs hindered gas molecules from forming while it was hot, and where there is Si they also hinder any O from bonding to C or H. The density is an input. So fast a quench leaves far more dangling bonds than a real film has, and the composition may really crystallise or unmix. VASP then calculated the cells in r²SCAN+rVV10 at one k-point, without spin. A cell counts as relaxed if no force is over 0.15 eV/Å. A learned potential proposes how the ions follow a strain or a field, and directions in which it slides are pinned. That can leave one cell's modulus a fifth too high. The moduli are Voigt's averages, an upper bound. Neighbours are counted within 0.4 Å of the sum of their covalent radii but not across four-membered rings, and their means are over the atoms other than hydrogen. The mean bond length averages each kind of bond's median, and leaves out bonds to hydrogen. The formation energy is from the elements' crystals and molecules, whose runs had their own cutoff and k-meshes, with no correction. The electrons' responses are plain r²SCAN's. The spectrum is of independent electrons on a finer mesh, with the empty bands raised by HSE06's shift. The index is at 633 nm, from ε∞ in a finite field, with that spectrum's dispersion. A defect's absorption can pull a cell's index below √ε∞.", "check_against_measurements": {"summary": "Against measurements on deposited films, at their measured densities, this method's mean error, and its root-mean-square error in a change, were: Young's modulus 15% high and 31% (9 cases, and 4 with no value); index 31% high and 76% (10 cases, and 7 with no value); dielectric constant κ 4% low and 23% (13 cases, and 1 with no value). Over amorphous materials of all sorts, they were 1% high and 2% for 50 bond lengths, and 1% high and 13% for 53 coordination numbers. The index did no better than predicting no change. No formation energy or thermal conductivity was compared.", "properties": {"Young's modulus": {"bar": "missed, with an error in a change of 31%, against a bar of 22% and 143% for predicting no change", "least_change_taken_as_resolved": "37%"}, "dielectric constant κ": {"bar": "missed, with an error in a change of 23%, against a bar of 15% and 40% for predicting no change", "least_change_taken_as_resolved": "27%"}, "mean bond length": {"bar": "missed, with an error in a change of 2.7% among films, against a bar of 2% and 22% for predicting no change", "least_change_taken_as_resolved": "4%"}, "mean coordination number": {"bar": "missed, with an error in a change of 13% (15% among films), against a bar of 10% and 69% for predicting no change", "least_change_taken_as_resolved": "17%"}}, "failed": {"refractive index": "an error in a change of 76%, against a bar of 3.5% and 18% for predicting no change"}}, "atoms_in_the_cell": {"H": 12, "Si": 99}, "density_g_per_cm3": 2.382, "youngs_modulus_gpa": 108.582, "mean_coordination": 4.04, "mean_bond_length_angstrom": 2.335, "formation_energy_ev_per_atom": 0.296, "pressure_gpa": 3.681, "bulk_modulus_gpa": 82.266, "shear_modulus_gpa": 42.414, "hse06_gap_between_levels_at_gamma_ev": 0.325, "failures": ["It gave no response to a field. Its gap in r²SCAN is under 0.25 eV, which is too narrow for a finite field."], "structure_from_the_learned_potential": {"cubic_cell_side_angstrom": 12.486, "positions_angstrom": {"H": [[9.587, 9.586, 9.205], [0.164, 12.041, 6.742], [4.942, 2.358, 4.582], [11.959, 6.248, 0.315], [3.075, 9.58, 9.336], [9.427, 7.601, 5.224], [10.018, 5.902, 3.467], [7.582, 3.222, 3.612], [7.501, 8.315, 5.096], [11.75, 8.361, 8.458], [9.892, 8.78, 1.835], [11.704, 10.715, 8.68]], "Si": [[4.867, 10.377, 6.799], [7.311, 7.822, 8.302], [11.418, 4.24, 7.382], [9.539, 5.868, 1.543], [6.702, 7.509, 6.108], [5.001, 5.129, 7.462], [6.875, 0.454, 6.48], [4.843, 11.762, 11.442], [0.133, 9.547, 8.714], [2.652, 0.224, 8.684], [4.117, 0.052, 3.197], [0.312, 8.36, 2.6], [1.629, 6.533, 3.42], [12.177, 4.986, 9.412], [0.393, 5.075, 0.371], [11.674, 3.282, 12.206], [1.579, 1.186, 10.706], [11.18, 2.912, 9.989], [7.692, 9.42, 11.806], [9.684, 9.859, 10.668], [9.968, 11.288, 2.179], [4.127, 12.251, 5.556], [2.733, 12.47, 12.346], [11.522, 3.285, 3.317], [6.835, 5.55, 8.751], [8.059, 3.817, 11.316], [3.366, 10.349, 3.003], [4.362, 7.92, 10.478], [7.766, 0.938, 9.733], [11.964, 1.503, 4.676], [3.502, 6.679, 8.586], [2.537, 8.12, 11.908], [6.039, 4.524, 10.622], [2.611, 2.953, 2.309], [5.501, 5.242, 3.379], [4.537, 2.809, 10.877], [4.057, 3.439, 4.051], [3.867, 6.724, 2.708], [1.995, 9.394, 1.357], [11.517, 12.025, 0.55], [0.309, 1.459, 0.508], [10.354, 4.87, 4.52], [2.969, 10.499, 8.161], [4.656, 1.042, 7.5], [11.834, 5.939, 5.918], [6.54, 10.049, 8.438], [0.788, 9.233, 10.901], [7.828, 10.463, 1.402], [7.461, 6.74, 2.372], [1.623, 5.927, 5.618], [7.201, 9.109, 3.241], [4.892, 8.706, 3.39], [2.007, 0.731, 2.081], [8.462, 2.483, 0.674], [8.944, 2.92, 9.27], [0.989, 10.918, 12.457], [8.369, 4.271, 5.68], [10.508, 7.771, 6.237], [4.198, 5.394, 0.806], [7.508, 2.025, 2.719], [11.969, 0.77, 9.686], [7.695, 11.107, 4.85], [2.61, 3.097, 9.678], [5.709, 9.81, 10.567], [1.972, 5.306, 9.78], [10.897, 7.782, 1.337], [2.325, 5.829, 11.987], [0.448, 2.635, 6.429], [5.523, 6.402, 11.764], [8.781, 0.263, 3.57], [11.666, 10.277, 3.555], [10.405, 12.032, 11.056], [0.619, 0.663, 7.639], [9.578, 11.215, 6.394], [0.6, 12.171, 3.703], [3.782, 3.185, 7.645], [8.975, 4.874, 7.84], [11.42, 9.844, 5.85], [6.537, 12.205, 0.511], [9.922, 0.864, 5.513], [1.297, 9.624, 6.654], [8.47, 2.209, 6.717], [4.319, 3.01, 0.727], [11.236, 8.372, 11.553], [7.482, 7.243, 0.046], [9.097, 5.803, 11.69], [5.421, 0.912, 9.838], [8.077, 11.754, 8.133], [5.542, 1.324, 1.873], [9.517, 7.17, 8.243], [10.658, 6.597, 10.187], [4.616, 8.39, 5.671], [0.882, 4.504, 2.526], [2.461, 3.745, 5.828], [8.462, 0.554, 11.888], [2.635, 7.685, 6.68], [2.191, 11.072, 4.976], [6.314, 5.357, 5.51], [10.251, 3.631, 1.457]]}}, "structure_relaxed_by_dft": {"cubic_cell_side_angstrom": 12.486, "positions_angstrom": {"H": [[9.617, 9.643, 9.216], [0.005, 12.041, 6.753], [4.817, 2.292, 4.552], [11.954, 6.315, 0.253], [3.097, 9.502, 9.339], [9.398, 7.651, 5.236], [9.877, 5.972, 3.488], [7.61, 3.303, 3.562], [7.503, 8.279, 5.146], [0.024, 8.173, 8.293], [9.857, 8.739, 1.86], [11.695, 10.475, 8.555]], "Si": [[4.702, 10.32, 6.805], [7.312, 7.82, 8.327], [11.423, 4.336, 7.376], [9.546, 5.806, 1.44], [6.676, 7.498, 6.138], [5.014, 5.072, 7.509], [6.867, 0.449, 6.545], [4.873, 11.759, 11.457], [0.367, 9.566, 8.743], [2.533, 0.206, 8.678], [4.17, 0.033, 3.219], [0.305, 8.363, 2.604], [1.624, 6.534, 3.438], [12.186, 4.947, 9.438], [0.371, 5.132, 0.36], [11.671, 3.322, 12.218], [1.595, 1.217, 10.771], [11.133, 2.896, 10.031], [7.69, 9.447, 11.775], [9.699, 9.873, 10.69], [9.964, 11.332, 2.197], [4.051, 12.256, 5.618], [2.789, 12.474, 12.348], [11.467, 3.33, 3.36], [6.875, 5.535, 8.776], [8.115, 3.819, 11.22], [3.405, 10.348, 2.996], [4.353, 7.922, 10.47], [7.817, 0.866, 9.783], [11.973, 1.531, 4.67], [3.523, 6.68, 8.574], [2.533, 8.115, 11.921], [6.059, 4.52, 10.653], [2.545, 2.999, 2.313], [5.501, 5.222, 3.381], [4.559, 2.808, 10.9], [3.998, 3.449, 4.058], [3.849, 6.692, 2.704], [2.027, 9.387, 1.372], [11.571, 12.07, 0.631], [0.363, 1.518, 0.484], [10.296, 4.945, 4.502], [2.711, 10.434, 8.226], [4.673, 1.024, 7.586], [11.809, 5.991, 5.871], [6.469, 10.034, 8.397], [0.773, 9.274, 10.996], [7.836, 10.441, 1.403], [7.478, 6.698, 2.31], [1.603, 5.88, 5.633], [7.196, 9.037, 3.199], [4.886, 8.67, 3.347], [2.106, 0.734, 2.087], [8.47, 2.484, 0.607], [8.937, 2.819, 9.16], [1.025, 10.954, 0.033], [8.363, 4.323, 5.701], [10.498, 7.82, 6.233], [4.195, 5.392, 0.797], [7.53, 2.098, 2.678], [11.963, 0.768, 9.75], [7.674, 11.181, 4.872], [2.613, 3.105, 9.735], [5.702, 9.813, 10.552], [1.981, 5.317, 9.773], [10.876, 7.752, 1.35], [2.322, 5.834, 11.985], [0.397, 2.639, 6.465], [5.529, 6.414, 11.774], [8.784, 0.341, 3.586], [11.672, 10.301, 3.534], [10.45, 12.016, 11.137], [0.488, 0.647, 7.657], [9.582, 11.275, 6.416], [0.593, 12.219, 3.665], [3.756, 3.149, 7.683], [9.033, 4.967, 7.818], [11.396, 9.872, 5.827], [6.532, 12.18, 0.564], [9.933, 0.913, 5.54], [1.27, 9.538, 6.378], [8.408, 2.242, 6.684], [4.294, 2.998, 0.758], [11.229, 8.366, 11.575], [7.511, 7.263, 12.48], [9.112, 5.834, 11.598], [5.482, 0.917, 9.862], [8.071, 11.696, 8.159], [5.556, 1.349, 1.903], [9.55, 7.248, 8.242], [10.712, 6.628, 10.151], [4.608, 8.353, 5.632], [0.819, 4.539, 2.519], [2.428, 3.707, 5.86], [8.478, 0.503, 11.936], [2.646, 7.637, 6.63], [2.173, 11.094, 4.92], [6.289, 5.358, 5.519], [10.251, 3.58, 1.468]]}}, "run_times": ["melt and quenches on learned NEPs in LAMMPS, and an anneal on PET-MAD-S 1.6, 6 runs (105 to 111 atoms): 2,851 to 6,356 s each on 4 vCPUs (AMD EPYC, Intel Xeon).", "r²SCAN+rVV10 relaxation in VASP, 6 runs (105 to 111 atoms): 160 to 742 s each on 16 vCPUs (AMD EPYC, Intel Xeon).", "r²SCAN response to a field in VASP, with no result, 2 runs: 38 to 51 s each on 16 vCPUs (AMD EPYC, Intel Xeon).", "r²SCAN+rVV10 elastic constants in VASP, 5 runs (105 to 111 atoms): 367 to 720 s each on 16 vCPUs (AMD EPYC, Intel Xeon).", "HSE06 levels in VASP, 4 runs (105 to 111 atoms): 67 to 82 s each on 16 vCPUs (AMD EPYC).", "r²SCAN optical spectrum in VASP, 4 runs (105 to 111 atoms): 173 to 350 s each on 16 vCPUs (AMD EPYC, Intel Xeon).", "r²SCAN response to a field in VASP, 2 runs (105 to 106 atoms): 570 to 1,143 s each on 16 vCPUs (AMD EPYC, Intel Xeon).", "r²SCAN+rVV10 force constants in VASP, 2 runs (105 to 106 atoms): 324 to 361 s each on 16 vCPUs (AMD EPYC).", "r²SCAN+rVV10 elastic constants in VASP, with no result: 622 s on 16 vCPUs (Intel Xeon)."]}